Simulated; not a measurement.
{"formula": "GdZrSb", "space_group": "I4/mmm", "property": "Bader charges", "method": {"name": "r²SCAN+rVV10, with Bader's analysis of the density", "program": "our DFT code", "known_error": "In our tests on over 100 crystals, our DFT code's and VASP's mean charges of an element differed by 0.01 e in the median, and by about 0.3 e at most, in perchlorates, where our DFT code's match a calculation with all the electrons."}, "notes": ["A Bader charge is not an oxidation state: in a salt it's usually smaller, and in an alloy it also counts how the atoms share the space.", "Our own script averages the atoms' charges, and gives any maximum of the density on a bond between two like atoms of a non-metal or metalloid to those atoms.", "Electrons between the atoms, as in an electride, count as an atom's unless the density has a maximum there.", "The values leave out spin–orbit coupling."], "caution": "The crystal's structure or ground state is in some doubt; see the notes after the results.", "values": {"mean_charges_e": {"Gd": 1.3, "Zr": 0.6, "Sb": -1.89}, "mean_basin_volumes_Å3": {"Gd": 20.9, "Zr": 20.2, "Sb": 35.6}}, "structure": {"cell": {"a": 4.267, "c": 16.85}, "sites": [["Gd", "4e", 0, 0, 0.1787], ["Zr", "4c", 0, 0.5, 0], ["Sb", "4e", 0, 0, 0.3709]], "relaxed_in": "r²SCAN+rVV10", "starting_structure": "a calculated one from the Materials Project"}, "ground_state": {"method": "r²SCAN+rVV10", "program": "our DFT code", "energy_above_hull_meV_per_atom": 0, "magnetic_order": "ferromagnetic", "kind_of_order_is_decided_in_this_method": false}, "notes_on_the_results": {"notes": ["The remaining notes are on the crystal's structure and ground state.", "The magnetic order is undecided, since the lowest states are too close to rank with confidence.", "r²SCAN+rVV10 can choose the wrong magnetic order in a metal."]}, "run_times": {"this_property": ["Our DFT code, r²SCAN+rVV10 single point with Bader charges (6 atoms, 576 k-points, spin-polarised): 63 s on 4 vCPUs (AMD EPYC)."]}}